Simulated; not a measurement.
{"formula": "Ag6Mo10O33", "space_group": "P-1", "property": "relaxed structure and ground state", "method": {"name": "revPBE+D3", "program": "dft", "in_general": "The crystal is relaxed with density functional theory in a plane-wave PAW code, using revPBE+D3, with spin. That is revPBE, a GGA functional, with the D3(BJ) correction for dispersion forces. DFT starts from a learned potential's guess (PET-MAD or PET-OMat) where that lies near the starting structure, and from the starting structure too where the guess goes far. A few collinear magnetic orders are tried wherever a moment survives, and the relaxation keeps the starting symmetry unless such an order lowers it. All this is at 0 K, for perfectly ordered crystals, without zero-point energy, spin–orbit coupling or a Hubbard U."}, "caution": "Some of these results are doubtful; see the notes after them.", "values": {"volume_Å3_per_atom": 13.7, "density_g_per_cm3": 5.28, "formation_energy_eV_per_atom": -1.446, "band_gap_eV": 1.79, "least_direct_gap_eV": 1.86, "magnetic_order": "none"}, "structure": {"cell": {"a": 7.556, "b": 8.289, "c": 11.486, "alpha": 81.41, "beta": 77.55, "gamma": 73.76}, "sites": [["Ag", "2i", 0.1824, 0.4836, 0.2148], ["Ag", "2i", 0.3479, 0.0066, 0.2565], ["Ag", "2i", 0.4089, 0.5033, 0.7642], ["Mo", "2i", 0.0698, 0.7637, 0.5152], ["Mo", "2i", 0.1408, 0.2037, 0.9742], ["Mo", "2i", 0.1796, 0.0064, 0.6814], ["Mo", "2i", 0.2973, 0.8011, 0.993], ["Mo", "2i", 0.4349, 0.2284, 0.4875], ["O", "1a", 0, 0, 0], ["O", "2i", 0.0327, 0.0034, 0.378], ["O", "2i", 0.0455, 0.6258, 0.6423], ["O", "2i", 0.0959, 0.178, 0.765], ["O", "2i", 0.1162, 0.6699, 0.0249], ["O", "2i", 0.1681, 0.2076, 0.1195], ["O", "2i", 0.1749, 0.6417, 0.3992], ["O", "2i", 0.1874, 0.1794, 0.5093], ["O", "2i", 0.2161, 0.8322, 0.7867], ["O", "2i", 0.2414, 0.3587, 0.8922], ["O", "2i", 0.2939, 0.827, 0.5328], ["O", "2i", 0.3327, 0.797, 0.1378], ["O", "2i", 0.3453, 0.012, 0.925], ["O", "2i", 0.3901, 0.3814, 0.5817], ["O", "2i", 0.4115, 0.3343, 0.345], ["O", "2i", 0.4428, 0.0169, 0.6194], ["O", "2i", 0.4934, 0.6608, 0.9247]], "relaxed_in": "revPBE+D3", "starting_structure": "a calculated one from the Materials Project", "before_relaxation": {"space_group": "P-1", "cell": {"a": 7.667, "b": 8.442, "c": 11.47, "alpha": 82.43, "beta": 77.37, "gamma": 73.87}, "sites": [["Ag", "2i", 0.1618, 0.478, 0.2111], ["Ag", "2i", 0.3465, 0.0054, 0.2482], ["Ag", "2i", 0.4448, 0.4763, 0.7622], ["Mo", "2i", 0.0717, 0.7691, 0.51], ["Mo", "2i", 0.144, 0.1979, 0.9696], ["Mo", "2i", 0.1835, 0.0003, 0.6818], ["Mo", "2i", 0.2967, 0.7968, 0.9849], ["Mo", "2i", 0.4312, 0.2256, 0.4888], ["O", "1a", 0, 0, 0], ["O", "2i", 0.0312, 0.0079, 0.3786], ["O", "2i", 0.0375, 0.6272, 0.6323], ["O", "2i", 0.0976, 0.1676, 0.7729], ["O", "2i", 0.1128, 0.6703, 0.0242], ["O", "2i", 0.1725, 0.203, 0.1175], ["O", "2i", 0.1845, 0.6534, 0.3881], ["O", "2i", 0.1849, 0.1757, 0.5182], ["O", "2i", 0.2192, 0.8287, 0.7875], ["O", "2i", 0.2456, 0.3508, 0.8883], ["O", "2i", 0.2958, 0.826, 0.5342], ["O", "2i", 0.337, 0.7961, 0.1305], ["O", "2i", 0.3489, 0.0055, 0.9206], ["O", "2i", 0.39, 0.3751, 0.5887], ["O", "2i", 0.4022, 0.3348, 0.3491], ["O", "2i", 0.4461, 0.0126, 0.6207], ["O", "2i", 0.4904, 0.6521, 0.9153]]}}, "notes_on_the_results": {"notes": ["Relaxed Ag₆Mo₁₀O₃₃: space group P-1, 49 atoms in the primitive cell, 13.70 Å³ per atom, 5.28 g/cm³", "Neighbours: Ag1 has 8 O at 2.39 to 3.06 Å and 1 Ag at 3.18 Å [1 more O at 3.51 Å]. Ag2 has 5 O at 2.30 to 2.75 Å [3 more O at 3.23 to 3.29 Å]. Ag3 has 7 O at 2.17 to 3.19 Å and 1 Ag at 3.18 Å [1 more O at 3.30 Å]. Mo1 has 6 O (2 at 1.71 to 1.72, 2 at 1.94 to 1.97 and 2 at 2.30 to 2.34 Å, the nearest two 106° apart) [MoO₆ octahedron, uneven bonds, angles 72 to 106°]. Mo2 has 5 O (4 at 1.73 to 1.94 and 1 at 2.19 Å) [MoO₅ square pyramid; 1 more O at 2.55 Å]. Mo3 has 6 O (4 at 1.73 to 1.99 and 2 at 2.26 to 2.30 Å) [MoO₆ octahedron, uneven bonds, angles 72 to 105°]. Mo4 has 5 O (4 at 1.72 to 1.92 and 1 at 2.38 Å) [1 more O at 2.53 Å]. Mo5 has 6 O at 1.71 to 2.39 Å [MoO₆ octahedron, uneven bonds, angles 72 to 106°]. O1 has 4 Mo (2 at 2.19 and 2 at 2.38 Å). O2 has 3 Mo (1 at 1.90, 1 at 2.30 and 1 at 2.34 Å) and 1 Ag at 2.49 Å. O3, O7 and O14 have 1 Mo at 1.71 to 1.72 Å and 1 Ag at 2.39 to 2.64 Å (Mo–O–Ag 142 to 156°). O4 and O9 have 1 Mo at 1.73 to 1.74 Å and 1 Ag at 2.73 to 3.01 Å (Mo–O–Ag 132 to 144°). O5 and O13 have 2 Mo at 1.90 to 1.94 Å (113 to 116° apart) and 1 Ag at 2.53 to 2.75 Å. O6 and O15 have 1 Mo at 1.73 to 1.76 Å and 2 Ag at 2.24 to 2.72 Å. O8 and O11 have 3 Mo (2 at 1.94 to 1.98 and 1 at 2.26 to 2.30 Å, the nearest two 148 to 152° apart). O10 has 1 Mo at 1.73 Å and 1 Ag at 2.17 Å (Mo–O–Ag 166°). O12 has 1 Mo at 1.73 Å and 2 Ag at 2.40 and 2.94 Å. O16 has 3 Mo (1 at 1.99, 1 at 2.13 and 1 at 2.39 Å) and 1 Ag at 2.30 Å. O17 has 1 Mo at 1.72 Å and 2 Ag at 2.68 and 2.69 Å. The shortest Mo–Mo distance is 3.20 Å and Ag–Mo 3.53 Å.", "DFT ends in this structure both from the starting structure and from a learned potential's guess.", "Formation energy: −1.446 eV per atom, from fcc Ag (space group Fm-3m), bcc Mo (space group Im-3m) and O₂ molecules.", "D3's coefficients for Mo aren't steady in this crystal. As its lengths go from 85% to 102%, their change moves D3's energy by 12.0 meV per atom, by the program s-dftd3. In our tests of HSE06+D3, crystals in which it moved by over 8 meV per atom typically came out 2% larger in volume than in r²SCAN+rVV10, and others 3% smaller. So this cell and its energy may be false.", "Magnetism: no moments survive from a start with parallel spins.", "Band gap (revPBE+D3): 1.79 eV, indirect, from the zone-boundary point k = (0, 0.5, 0.5) to the zone-boundary point k = (0.5, 0, 0). The least direct gap is 1.86 eV, at the zone-boundary point k = (0.5, 0, 0.5). Here k is in the reciprocal axes of the conventional cell."], "on_the_method": {"caveats": ["D3's coefficients for Mo aren't steady in this crystal. As its lengths go from 85% to 102%, their change moves D3's energy by 12.0 meV per atom, by the program s-dftd3. In our tests of HSE06+D3, crystals in which it moved by over 8 meV per atom typically came out 2% larger in volume than in r²SCAN+rVV10, and others 3% smaller. So this cell and its energy may be false.", "D3's coefficients change steeply with this crystal's size, which may have given it a false cell, energy, modulus or magnetic order."]}}, "run_times": {"this_calculation": ["The learned potential PET-MAD, first guess at the structure, which DFT may not use (49 atoms): 22 s on 4 vCPUs (AMD EPYC).", "revPBE+D3 single point, 3 runs (49 atoms): from 22 s (18 k-points, spin-polarised) to 27 s (60 k-points) on 16 vCPUs (AMD EPYC), summing to 74 s.", "revPBE+D3 relaxation, 2 runs (49 atoms): 14 s (12 k-points, 8 steps) and 49 s (18 k-points, 13 steps) on 16 vCPUs (AMD EPYC).", "revPBE+D3 single point with band energies, 2 runs (49 atoms, 18 k-points): 61 s (bands at 59 k-points) and 87 s (bands at 96 k-points) on 16 vCPUs (Intel Xeon).", "s-dftd3, D3 dispersion energies at several volumes (49 atoms): 1 s on 4 vCPUs (AMD EPYC).", "Together these used 78 vCPU-minutes."]}}